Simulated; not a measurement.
{"series": "on α-cristobalite SiO₂(101) with 4.9 single silanols per nm²: SiL₄ binds at O–H and loses L as HL, helped by one H₂O from the gas, which passes the proton on", "what_changes": "the ligand L", "about": "These values are gathered from the members' own records, and the series may have further members that aren't given here. A pair of members is compared in the methods that have both. The methods disagree on it if two put it in opposite orders, each by more than any stated margin, and it's otherwise too close to tell if one is within that margin. Signs are counted likewise. A percentage is null where the mean size is within the margin. Agreement between methods doesn't show that they're right.", "quantities": [{"quantity": "the barrier from the lowest earlier minimum on the surface to the saddle, in eV", "methods_and_checks": ["Plane-wave PAW DFT on slabs in VASP 6.6.1, with no zero-point terms. A learned potential proposed the structures, r²SCAN+rVV10 converged them, and any other method is a single point on those. This sort of step missed our check against measurements. Against 4 measured apparent activation energies, of silanes with silica's OH and of water with Al–CH₃, with zero-point terms added, r²SCAN+rVV10 was off by 0.27 eV on average (31% of their mean size), and too low in 2. On the same structures the error was 0.26 eV (30%) in HSE06-D3(BJ), 0.28 eV (33%) in rev-vdW-DF2, 0.48 eV (56%) in RPBE. Of 5 differences over 0.3 eV between those cases, r²SCAN+rVV10 had the right sign in 3, and was off by 0.45 eV (55%) on average. One reference was measured in supercritical CO₂, and one is our slope through two measured rates. No barrier of a metal precursor, or on a nitride, was checked. As a rough test of energies, one molecule's ligand exchanges in r²SCAN+rVV10 released this share of a whole cycle's measured heat, which includes the film's condensation: 72% for Al₂O₃. These checks, and any counts of repeated searches, are from calculations in our DFT code, another code. On our DFT code's structures for 81 cases, VASP's barriers and energies differed from that code's by a mean 0.016 eV in r²SCAN+rVV10 (1.4% of their mean size), by 0.009 eV or less in HSE06-D3(BJ) and RPBE (under 1%), and by 0.031 eV in rev-vdW-DF2 (3%). In the 38 quickest of 64 cases that were repeated whole, r²SCAN+rVV10's values differed by a median 0.013 eV (1%). But three of those searches ended with another path or site, and had values up to fourfold, or 1.5 eV, apart. RPBE has no dispersion term, so can put a state that dispersion binds, as it does a large adsorbed molecule, far too high. The methods' agreement is therefore also counted without it. A value “on a cluster” is a hybrid's on the slab, corrected to the named method on a cluster that is cut from it, and so isn't independent of that hybrid's."], "members": [{"member": "Cl", "note": "Its own record lists a doubt.", "r²SCAN+rVV10": 0.77, "CCSD(T) on a cluster": 0.88, "HSE06-D3(BJ)": 0.81, "rev-vdW-DF2": 0.76, "RPBE": 1.12, "ωB97M-V on a cluster": 0.79}, {"member": "NCO", "note": "Only a later part of the step has a saddle."}, {"member": "OEt", "note": "Its own record lists a doubt.", "r²SCAN+rVV10": 1.3, "HSE06-D3(BJ)": 1.4, "rev-vdW-DF2": 1.24, "RPBE": 1.49, "ωB97M-V on a cluster": 1.41}, {"member": "OMe", "note": "Only a part of the step has a saddle."}], "agreement": {"margin": 0.03, "all methods but CCSD(T) on a cluster and RPBE and ωB97M-V on a cluster": {"on_each_member's_sign": {"agree": 2, "disagree": 0}, "on_each_pair's_order": {"agree": 1, "disagree": 0}}, "all methods": {"on_each_member's_sign": {"agree": 2, "disagree": 0}, "on_each_pair's_order": {"agree": 1, "disagree": 0}}, "HSE06-D3(BJ) against r²SCAN+rVV10": {"on_each_member's_sign": {"agree": 2, "disagree": 0}, "on_each_pair's_order": {"agree": 1, "disagree": 0}, "mean_difference": 0.07, "mean_absolute_difference_as_percent_of_the_mean_size": 6.8, "mean_absolute_difference_in_changes_between_members_as_percent_of_their_mean_size": 11.3}, "rev-vdW-DF2 against r²SCAN+rVV10": {"on_each_member's_sign": {"agree": 2, "disagree": 0}, "on_each_pair's_order": {"agree": 1, "disagree": 0}, "mean_difference": -0.035, "mean_absolute_difference_as_percent_of_the_mean_size": 3.4, "mean_absolute_difference_in_changes_between_members_as_percent_of_their_mean_size": 9.4}, "RPBE against r²SCAN+rVV10": {"on_each_member's_sign": {"agree": 2, "disagree": 0}, "on_each_pair's_order": {"agree": 1, "disagree": 0}, "mean_difference": 0.27, "mean_absolute_difference_as_percent_of_the_mean_size": 26.1, "mean_absolute_difference_in_changes_between_members_as_percent_of_their_mean_size": 30.2}, "ωB97M-V on a cluster against r²SCAN+rVV10": {"on_each_member's_sign": {"agree": 2, "disagree": 0}, "on_each_pair's_order": {"agree": 1, "disagree": 0}, "mean_difference": 0.065, "mean_absolute_difference_as_percent_of_the_mean_size": 6.3, "mean_absolute_difference_in_changes_between_members_as_percent_of_their_mean_size": 17.0}}}, {"quantity": "the largest rise on the whole way from the reactants to the products, any desorption included, in eV", "methods_and_checks": ["Plane-wave PAW DFT on slabs in VASP 6.6.1, with no zero-point terms. A learned potential proposed the structures, r²SCAN+rVV10 converged them, and any other method is a single point on those. This sort of step missed our check against measurements. Against 4 measured apparent activation energies, of silanes with silica's OH and of water with Al–CH₃, with zero-point terms added, r²SCAN+rVV10 was off by 0.27 eV on average (31% of their mean size), and too low in 2. On the same structures the error was 0.26 eV (30%) in HSE06-D3(BJ), 0.28 eV (33%) in rev-vdW-DF2, 0.48 eV (56%) in RPBE. Of 5 differences over 0.3 eV between those cases, r²SCAN+rVV10 had the right sign in 3, and was off by 0.45 eV (55%) on average. One reference was measured in supercritical CO₂, and one is our slope through two measured rates. No barrier of a metal precursor, or on a nitride, was checked. As a rough test of energies, one molecule's ligand exchanges in r²SCAN+rVV10 released this share of a whole cycle's measured heat, which includes the film's condensation: 72% for Al₂O₃. These checks, and any counts of repeated searches, are from calculations in our DFT code, another code. On our DFT code's structures for 81 cases, VASP's barriers and energies differed from that code's by a mean 0.016 eV in r²SCAN+rVV10 (1.4% of their mean size), by 0.009 eV or less in HSE06-D3(BJ) and RPBE (under 1%), and by 0.031 eV in rev-vdW-DF2 (3%). In the 38 quickest of 64 cases that were repeated whole, r²SCAN+rVV10's values differed by a median 0.013 eV (1%). But three of those searches ended with another path or site, and had values up to fourfold, or 1.5 eV, apart. RPBE has no dispersion term, so can put a state that dispersion binds, as it does a large adsorbed molecule, far too high. The methods' agreement is therefore also counted without it. A value “on a cluster” is a hybrid's on the slab, corrected to the named method on a cluster that is cut from it, and so isn't independent of that hybrid's."], "members": [{"member": "Cl", "note": "Other bonds changed too, so its value isn't this step's."}, {"member": "NCO", "note": "Only a later part of the step has a saddle."}, {"member": "OEt", "note": "Its own record lists a doubt.", "r²SCAN+rVV10": 1.3, "HSE06-D3(BJ)": 1.4, "rev-vdW-DF2": 1.24, "RPBE": 1.49, "ωB97M-V on a cluster": 1.41}, {"member": "OMe", "note": "Its own record lists a doubt. One of its bonds parts where no saddle was located, so its value may be too low.", "r²SCAN+rVV10": 1.16, "HSE06-D3(BJ)": 1.29, "rev-vdW-DF2": 1.13, "RPBE": 1.47, "ωB97M-V on a cluster": 1.32}], "agreement": {"margin": 0.03, "all methods but RPBE and ωB97M-V on a cluster": {"on_each_member's_sign": {"agree": 2, "disagree": 0}, "on_each_pair's_order": {"agree": 1, "disagree": 0}}, "all methods": {"on_each_member's_sign": {"agree": 2, "disagree": 0}, "on_each_pair's_order": {"agree": 0, "disagree": 0, "too_close_to_tell": 1}}, "HSE06-D3(BJ) against r²SCAN+rVV10": {"on_each_member's_sign": {"agree": 2, "disagree": 0}, "on_each_pair's_order": {"agree": 1, "disagree": 0}, "mean_difference": 0.115, "mean_absolute_difference_as_percent_of_the_mean_size": 9.3, "mean_absolute_difference_in_changes_between_members_as_percent_of_their_mean_size": 21.4}, "rev-vdW-DF2 against r²SCAN+rVV10": {"on_each_member's_sign": {"agree": 2, "disagree": 0}, "on_each_pair's_order": {"agree": 1, "disagree": 0}, "mean_difference": -0.045, "mean_absolute_difference_as_percent_of_the_mean_size": 3.7, "mean_absolute_difference_in_changes_between_members_as_percent_of_their_mean_size": 21.4}, "RPBE against r²SCAN+rVV10": {"on_each_member's_sign": {"agree": 2, "disagree": 0}, "on_each_pair's_order": {"agree": 0, "disagree": 0, "too_close_to_tell": 1}, "mean_difference": 0.25, "mean_absolute_difference_as_percent_of_the_mean_size": 20.3, "mean_absolute_difference_in_changes_between_members_as_percent_of_their_mean_size": 85.7}, "ωB97M-V on a cluster against r²SCAN+rVV10": {"on_each_member's_sign": {"agree": 2, "disagree": 0}, "on_each_pair's_order": {"agree": 1, "disagree": 0}, "mean_difference": 0.135, "mean_absolute_difference_as_percent_of_the_mean_size": 11.0, "mean_absolute_difference_in_changes_between_members_as_percent_of_their_mean_size": 35.7}}}, {"quantity": "the saddle's energy from the gas, in eV", "methods_and_checks": ["Plane-wave PAW DFT on slabs in VASP 6.6.1, with no zero-point terms. A learned potential proposed the structures, r²SCAN+rVV10 converged them, and any other method is a single point on those. This sort of step missed our check against measurements. Against 4 measured apparent activation energies, of silanes with silica's OH and of water with Al–CH₃, with zero-point terms added, r²SCAN+rVV10 was off by 0.27 eV on average (31% of their mean size), and too low in 2. On the same structures the error was 0.26 eV (30%) in HSE06-D3(BJ), 0.28 eV (33%) in rev-vdW-DF2, 0.48 eV (56%) in RPBE. Of 5 differences over 0.3 eV between those cases, r²SCAN+rVV10 had the right sign in 3, and was off by 0.45 eV (55%) on average. One reference was measured in supercritical CO₂, and one is our slope through two measured rates. No barrier of a metal precursor, or on a nitride, was checked. As a rough test of energies, one molecule's ligand exchanges in r²SCAN+rVV10 released this share of a whole cycle's measured heat, which includes the film's condensation: 72% for Al₂O₃. These checks, and any counts of repeated searches, are from calculations in our DFT code, another code. On our DFT code's structures for 81 cases, VASP's barriers and energies differed from that code's by a mean 0.016 eV in r²SCAN+rVV10 (1.4% of their mean size), by 0.009 eV or less in HSE06-D3(BJ) and RPBE (under 1%), and by 0.031 eV in rev-vdW-DF2 (3%). In the 38 quickest of 64 cases that were repeated whole, r²SCAN+rVV10's values differed by a median 0.013 eV (1%). But three of those searches ended with another path or site, and had values up to fourfold, or 1.5 eV, apart. RPBE has no dispersion term, so can put a state that dispersion binds, as it does a large adsorbed molecule, far too high. The methods' agreement is therefore also counted without it. A value “on a cluster” is a hybrid's on the slab, corrected to the named method on a cluster that is cut from it, and so isn't independent of that hybrid's."], "members": [{"member": "Cl", "note": "Its own record lists a doubt.", "r²SCAN+rVV10": -0.43, "CCSD(T) on a cluster": -0.3, "HSE06-D3(BJ)": -0.42, "rev-vdW-DF2": -0.33, "RPBE": 1.0, "ωB97M-V on a cluster": -0.41}, {"member": "NCO", "note": "Only a later part of the step has a saddle."}, {"member": "OEt", "note": "Its own record lists a doubt.", "r²SCAN+rVV10": -0.85, "HSE06-D3(BJ)": -0.7, "rev-vdW-DF2": -0.72, "RPBE": 1.29, "ωB97M-V on a cluster": -0.65}, {"member": "OMe", "note": "Only a part of the step has a saddle."}], "agreement": {"margin": 0.03, "all methods but CCSD(T) on a cluster and RPBE and ωB97M-V on a cluster": {"on_each_member's_sign": {"agree": 2, "disagree": 0}, "on_each_pair's_order": {"agree": 1, "disagree": 0}}, "all methods": {"on_each_member's_sign": {"agree": 0, "disagree": 2}, "on_each_pair's_order": {"agree": 0, "disagree": 1}}, "HSE06-D3(BJ) against r²SCAN+rVV10": {"on_each_member's_sign": {"agree": 2, "disagree": 0}, "on_each_pair's_order": {"agree": 1, "disagree": 0}, "mean_difference": 0.08, "mean_absolute_difference_as_percent_of_the_mean_size": 12.5, "mean_absolute_difference_in_changes_between_members_as_percent_of_their_mean_size": 33.3}, "rev-vdW-DF2 against r²SCAN+rVV10": {"on_each_member's_sign": {"agree": 2, "disagree": 0}, "on_each_pair's_order": {"agree": 1, "disagree": 0}, "mean_difference": 0.115, "mean_absolute_difference_as_percent_of_the_mean_size": 18.0, "mean_absolute_difference_in_changes_between_members_as_percent_of_their_mean_size": 7.1}, "RPBE against r²SCAN+rVV10": {"on_each_member's_sign": {"agree": 0, "disagree": 2}, "on_each_pair's_order": {"agree": 0, "disagree": 1}, "mean_difference": 1.79, "mean_absolute_difference_as_percent_of_the_mean_size": 278.9, "mean_absolute_difference_in_changes_between_members_as_percent_of_their_mean_size": 169.0}, "ωB97M-V on a cluster against r²SCAN+rVV10": {"on_each_member's_sign": {"agree": 2, "disagree": 0}, "on_each_pair's_order": {"agree": 1, "disagree": 0}, "mean_difference": 0.11, "mean_absolute_difference_as_percent_of_the_mean_size": 17.2, "mean_absolute_difference_in_changes_between_members_as_percent_of_their_mean_size": 42.9}}}, {"quantity": "the adsorption energy, in eV", "methods_and_checks": ["Plane-wave PAW DFT on slabs in VASP 6.6.1, with no zero-point terms. A learned potential proposed the structures, r²SCAN+rVV10 converged them, and any other method is a single point on those. This sort of step missed our check against measurements. Against 4 measured apparent activation energies, of silanes with silica's OH and of water with Al–CH₃, with zero-point terms added, r²SCAN+rVV10 was off by 0.27 eV on average (31% of their mean size), and too low in 2. On the same structures the error was 0.26 eV (30%) in HSE06-D3(BJ), 0.28 eV (33%) in rev-vdW-DF2, 0.48 eV (56%) in RPBE. Of 5 differences over 0.3 eV between those cases, r²SCAN+rVV10 had the right sign in 3, and was off by 0.45 eV (55%) on average. One reference was measured in supercritical CO₂, and one is our slope through two measured rates. No barrier of a metal precursor, or on a nitride, was checked. As a rough test of energies, one molecule's ligand exchanges in r²SCAN+rVV10 released this share of a whole cycle's measured heat, which includes the film's condensation: 72% for Al₂O₃. These checks, and any counts of repeated searches, are from calculations in our DFT code, another code. On our DFT code's structures for 81 cases, VASP's barriers and energies differed from that code's by a mean 0.016 eV in r²SCAN+rVV10 (1.4% of their mean size), by 0.009 eV or less in HSE06-D3(BJ) and RPBE (under 1%), and by 0.031 eV in rev-vdW-DF2 (3%). In the 38 quickest of 64 cases that were repeated whole, r²SCAN+rVV10's values differed by a median 0.013 eV (1%). But three of those searches ended with another path or site, and had values up to fourfold, or 1.5 eV, apart. RPBE has no dispersion term, so can put a state that dispersion binds, as it does a large adsorbed molecule, far too high. The methods' agreement is therefore also counted without it. A value “on a cluster” is a hybrid's on the slab, corrected to the named method on a cluster that is cut from it, and so isn't independent of that hybrid's."], "members": [{"member": "Cl", "note": "Its own record lists a doubt.", "r²SCAN+rVV10": -1.21, "CCSD(T) on a cluster": -1.17, "HSE06-D3(BJ)": -1.23, "rev-vdW-DF2": -1.1, "RPBE": -0.12, "ωB97M-V on a cluster": -1.19}, {"member": "NCO", "note": "Its own record lists a doubt. Its path starts with one bond already parted, for which no saddle was located.", "r²SCAN+rVV10": -1.61, "HSE06-D3(BJ)": -1.6, "rev-vdW-DF2": -1.39, "RPBE": -0.22, "ωB97M-V on a cluster": -1.59}, {"member": "OEt", "note": "Its own record lists a doubt.", "r²SCAN+rVV10": -2.15, "HSE06-D3(BJ)": -2.11, "rev-vdW-DF2": -1.96, "RPBE": -0.2, "ωB97M-V on a cluster": -2.06}, {"member": "OMe", "note": "Its own record lists a doubt.", "r²SCAN+rVV10": -1.92, "HSE06-D3(BJ)": -1.89, "rev-vdW-DF2": -1.75, "RPBE": -0.33, "ωB97M-V on a cluster": -1.86}], "agreement": {"margin": 0.03, "all methods but CCSD(T) on a cluster and RPBE and ωB97M-V on a cluster": {"on_each_member's_sign": {"agree": 4, "disagree": 0}, "on_each_pair's_order": {"agree": 6, "disagree": 0}}, "all methods": {"on_each_member's_sign": {"agree": 4, "disagree": 0}, "on_each_pair's_order": {"agree": 4, "disagree": 1, "too_close_to_tell": 1}}, "HSE06-D3(BJ) against r²SCAN+rVV10": {"on_each_member's_sign": {"agree": 4, "disagree": 0}, "on_each_pair's_order": {"agree": 6, "disagree": 0}, "mean_difference": 0.015, "mean_absolute_difference_as_percent_of_the_mean_size": 1.5, "mean_absolute_difference_in_changes_between_members_as_percent_of_their_mean_size": 6.4}, "rev-vdW-DF2 against r²SCAN+rVV10": {"on_each_member's_sign": {"agree": 4, "disagree": 0}, "on_each_pair's_order": {"agree": 6, "disagree": 0}, "mean_difference": 0.172, "mean_absolute_difference_as_percent_of_the_mean_size": 10.0, "mean_absolute_difference_in_changes_between_members_as_percent_of_their_mean_size": 11.2}, "RPBE against r²SCAN+rVV10": {"on_each_member's_sign": {"agree": 4, "disagree": 0}, "on_each_pair's_order": {"agree": 4, "disagree": 1, "too_close_to_tell": 1}, "mean_difference": 1.5, "mean_absolute_difference_as_percent_of_the_mean_size": 87.4, "mean_absolute_difference_in_changes_between_members_as_percent_of_their_mean_size": 88.8}, "ωB97M-V on a cluster against r²SCAN+rVV10": {"on_each_member's_sign": {"agree": 4, "disagree": 0}, "on_each_pair's_order": {"agree": 6, "disagree": 0}, "mean_difference": 0.0475, "mean_absolute_difference_as_percent_of_the_mean_size": 2.8, "mean_absolute_difference_in_changes_between_members_as_percent_of_their_mean_size": 8.0}}}, {"quantity": "the reaction energy, in eV", "methods_and_checks": ["Plane-wave PAW DFT on slabs in VASP 6.6.1, with no zero-point terms. A learned potential proposed the structures, r²SCAN+rVV10 converged them, and any other method is a single point on those. This sort of step missed our check against measurements. Against 4 measured apparent activation energies, of silanes with silica's OH and of water with Al–CH₃, with zero-point terms added, r²SCAN+rVV10 was off by 0.27 eV on average (31% of their mean size), and too low in 2. On the same structures the error was 0.26 eV (30%) in HSE06-D3(BJ), 0.28 eV (33%) in rev-vdW-DF2, 0.48 eV (56%) in RPBE. Of 5 differences over 0.3 eV between those cases, r²SCAN+rVV10 had the right sign in 3, and was off by 0.45 eV (55%) on average. One reference was measured in supercritical CO₂, and one is our slope through two measured rates. No barrier of a metal precursor, or on a nitride, was checked. As a rough test of energies, one molecule's ligand exchanges in r²SCAN+rVV10 released this share of a whole cycle's measured heat, which includes the film's condensation: 72% for Al₂O₃. These checks, and any counts of repeated searches, are from calculations in our DFT code, another code. On our DFT code's structures for 81 cases, VASP's barriers and energies differed from that code's by a mean 0.016 eV in r²SCAN+rVV10 (1.4% of their mean size), by 0.009 eV or less in HSE06-D3(BJ) and RPBE (under 1%), and by 0.031 eV in rev-vdW-DF2 (3%). In the 38 quickest of 64 cases that were repeated whole, r²SCAN+rVV10's values differed by a median 0.013 eV (1%). But three of those searches ended with another path or site, and had values up to fourfold, or 1.5 eV, apart. RPBE has no dispersion term, so can put a state that dispersion binds, as it does a large adsorbed molecule, far too high. The methods' agreement is therefore also counted without it. A value “on a cluster” is a hybrid's on the slab, corrected to the named method on a cluster that is cut from it, and so isn't independent of that hybrid's."], "members": [{"member": "Cl", "note": "Its own record lists a doubt.", "r²SCAN+rVV10": -0.53, "HSE06-D3(BJ)": -0.63, "rev-vdW-DF2": -0.47, "RPBE": -0.05}, {"member": "NCO", "note": "Its own record lists a doubt.", "r²SCAN+rVV10": -0.85, "HSE06-D3(BJ)": -0.93, "rev-vdW-DF2": -0.73, "RPBE": -0.11, "ωB97M-V on a cluster": -0.96}, {"member": "OEt", "note": "Its own record lists a doubt. In RPBE another of its products lies lower.", "r²SCAN+rVV10": -1.07, "HSE06-D3(BJ)": -1.17, "rev-vdW-DF2": -0.97, "RPBE": -0.07}, {"member": "OMe", "note": "Its own record lists a doubt.", "r²SCAN+rVV10": -0.87, "HSE06-D3(BJ)": -0.98, "rev-vdW-DF2": -0.8, "RPBE": -0.21}], "agreement": {"margin": 0.03, "all methods but RPBE and ωB97M-V on a cluster": {"on_each_member's_sign": {"agree": 4, "disagree": 0}, "on_each_pair's_order": {"agree": 5, "disagree": 0, "too_close_to_tell": 1}}, "all methods": {"on_each_member's_sign": {"agree": 4, "disagree": 0}, "on_each_pair's_order": {"agree": 2, "disagree": 2, "too_close_to_tell": 2}}, "HSE06-D3(BJ) against r²SCAN+rVV10": {"on_each_member's_sign": {"agree": 4, "disagree": 0}, "on_each_pair's_order": {"agree": 5, "disagree": 0, "too_close_to_tell": 1}, "mean_difference": -0.0975, "mean_absolute_difference_as_percent_of_the_mean_size": 11.7, "mean_absolute_difference_in_changes_between_members_as_percent_of_their_mean_size": 5.5}, "rev-vdW-DF2 against r²SCAN+rVV10": {"on_each_member's_sign": {"agree": 4, "disagree": 0}, "on_each_pair's_order": {"agree": 5, "disagree": 0, "too_close_to_tell": 1}, "mean_difference": 0.0875, "mean_absolute_difference_as_percent_of_the_mean_size": 10.5, "mean_absolute_difference_in_changes_between_members_as_percent_of_their_mean_size": 12.8}, "RPBE against r²SCAN+rVV10": {"on_each_member's_sign": {"agree": 4, "disagree": 0}, "on_each_pair's_order": {"agree": 2, "disagree": 2, "too_close_to_tell": 2}, "mean_difference": 0.72, "mean_absolute_difference_as_percent_of_the_mean_size": 86.7, "mean_absolute_difference_in_changes_between_members_as_percent_of_their_mean_size": 100.0}}}]}